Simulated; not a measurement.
{"formula": "Y5Sn3", "space_group": "P6_3/mcm", "property": "a calculation that gave no result", "of": {"calculation": "magnetocrystalline anisotropy", "settings": {"functional": "r2SCAN", "self-consistent": false}}, "method": {"name": "magnetocrystalline anisotropy, for the crystal as relaxed in r²SCAN", "program": "dft"}, "caution": "The crystal's structure or ground state is in some doubt; see the notes after the results.", "structure": {"cell": {"a": 8.956, "c": 6.595}, "sites": [["Y", "4d", "1/3", "2/3", 0], ["Y", "6g", 0.24, 0, 0.25], ["Sn", "6g", 0.6059, 0, 0.25]], "relaxed_in": "r²SCAN", "starting_structure": "a measured one from the Crystallography Open Database"}, "ground_state": {"method": "r²SCAN", "program": "dft", "energy_above_hull_meV_per_atom": 0, "magnetic_order": "ferromagnetic", "kind_of_order_is_decided_in_this_method": false}, "notes_on_the_results": {"notes": ["The anisotropy is not settled, since the spins' response to spin–orbit coupling could not be solved.", "The remaining notes are on the crystal's structure and ground state.", "The magnetic order is undecided, since the lowest states are too close to rank with confidence. DFT often gives a metal weak moments that the real one lacks, so this one's may not be real."]}, "run_times": {"this_calculation": ["r²SCAN single point with force-theorem magnetic anisotropy, stopped by an error (16 atoms, 150 k-points, spin-polarised): 91 s on 16 vCPUs (AMD EPYC)."]}}